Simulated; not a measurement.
{"formula": "Rb2LiCuCl6", "space_group": "Fm-3m", "property": "relaxed structure and formation energy", "method": {"name": "r²SCAN", "program": "dft", "known_error": "On oxides and halides in our tests, it missed measured formation enthalpies by 0.07 eV per atom and volumes by 1% on average. Its competing phases and elements may have used any of our builds. Put on one zero, their energies agreed within 0.13 meV per atom in nine of ten, but about one magnetic run in fifty ended in another state."}, "notes": ["A learned potential took the relaxation's first steps, and DFT finished it. No distortion of lower symmetry was looked for, except any that an order of spins or orbitals brings, so the crystal may be unstable against one.", "The hull is built from a list of measured and predicted phases of these elements, in the same method. Most of those were relaxed by a learned potential and then loosely by DFT, which in a few left the potential's cell as it was.", "In our tests the cohesive energies of 22 transition metals missed by 0.4 eV per atom on average, and a compound carries its elements' errors in proportion.", "The formation energy is relative to bcc Rb, bcc Li, fcc Cu and Cl₂ molecules.", "Our list of phases has no other structure of this formula, so none was compared.", "Its gap is called direct or indirect in the zone of the magnetic cell, which is twice as large as the crystal's primitive cell and folds its bands.", "r²SCAN can choose the wrong magnetic order, or give one to a crystal that really has none."], "caution": "Some of these results are doubtful; see the notes after them.", "values": {"formation_energy_eV_per_atom": -1.547, "energy_above_hull_meV_per_atom": 30, "cohesive_energy_eV_per_atom": 3.02, "band_gap_eV": 0.39, "gap_is_direct": false, "least_direct_gap_eV": 0.49, "density_g_per_cm3": 3.14, "volume_Å3_per_atom": 24.04, "magnetic_order": "antiferromagnetic", "kind_of_order_is_decided_in_this_method": true, "net_moment_μB_per_formula_unit": 0.0, "dimensions_of_bonding": 3, "is_polar": false, "nearest_neighbours_Å": {"Cu–Cl": 2.36, "Li–Cl": 2.57, "Rb–Cl": 3.49}, "neighbours": {"Rb": "12 Cl at 3.49 Å [RbCl₁₂ cuboctahedron]", "Li": "6 Cl at 2.57 Å [LiCl₆ octahedron]", "Cu": "6 Cl at 2.36 Å [CuCl₆ octahedron]", "Cl": "1 Cu at 2.36 Å, 1 Li at 2.57 Å and 4 Rb at 3.49 Å"}, "lowest_mixture_of_other_formulas": [{"formula": "Rb3Cu2Cl7", "space_group": "Ccce", "share_of_atoms": 0.6, "formation_energy_eV_per_atom": -1.532, "structure_is_from": "the Materials Project"}, {"formula": "LiCl", "space_group": "Fm-3m", "share_of_atoms": 0.2, "formation_energy_eV_per_atom": -2.071, "structure_is_from": "the Materials Project"}, {"formula": "RbCl3", "space_group": "Pnma", "share_of_atoms": 0.2, "formation_energy_eV_per_atom": -1.22, "structure_is_by_analogy": true}], "energy_above_that_mixture_meV_per_atom": 30}, "structure": {"cell": {"a": 9.87}, "sites": [["Rb", "8c", 0.25, 0.25, 0.25], ["Li", "4a", 0, 0, 0], ["Cu", "4b", 0.5, 0.5, 0.5], ["Cl", "24e", 0.2609, 0, 0]], "relaxed_in": "r²SCAN", "before_relaxation": {"source": "a calculated one from the Alexandria database", "space_group": "Fm-3m", "cell": {"a": 9.984}, "sites": [["Rb", "8c", 0.25, 0.25, 0.25], ["Li", "4a", 0, 0, 0], ["Cu", "4b", 0.5, 0.5, 0.5], ["Cl", "24e", 0.2605, 0, 0]]}}, "notes_on_the_results": {"notes": ["Through its 6 Cl, Li shares corners with 6 Cu. Through its 6 Cl, Cu shares corners with 6 Li. That count leaves out Rb.", "Without a U, the gap in r²SCAN of a compound with moments on an open d shell can be several times too narrow."]}, "run_times": {"relaxation_and_ground_state": ["The learned potential PET-MAD, first guess at the structure, which DFT may not use (10 atoms): 12 s on 4 vCPUs (AMD EPYC).", "r²SCAN single point, 7 runs: from 4 s (10 atoms, 4×4×4 k-mesh, light settings) to 26 s (20 atoms, 32 k-points, spin-polarised, light settings) on 4 vCPUs (Intel Xeon), summing to 94 s.", "r²SCAN single point (20 atoms, 96 k-points, spin-polarised): 11 s on 16 vCPUs (Intel Xeon).", "r²SCAN relaxation (10 atoms, 6×6×6 k-mesh, spin-polarised, 5 steps): 16 s on 16 vCPUs (Intel Xeon).", "r²SCAN single point with band energies, 2 runs (20 atoms, 96 k-points, spin-polarised): 24 s (bands at 40 k-points) and 24 s (bands at 9 k-points) on 16 vCPUs (Intel Xeon).", "Together these used 27 vCPU-minutes."]}}